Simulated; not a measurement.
{"formula": "Pb4Zr3TiO12", "space_group": "Pm", "property": "elastic stiffness", "method": {"name": "r²SCAN, from the stresses under strains of about 1% with the atoms relaxed, at 0 K", "program": "dft", "known_error": "In our tests of r²SCAN on semiconductors and insulators without moments, the bulk modulus was typically 6% from the measured one (167 crystals), and the shear modulus 4%, mostly too high (57)."}, "notes": ["The constants are the independent ones, in Voigt's notation, with x along a and y in the plane of a and b.", "The first three moduli are a polycrystal's, as Hill's means of Reuss's and Voigt's bounds, and they give the sound speeds and the Debye temperature. The hydrostatic bulk modulus is a single crystal's, in the limit of zero pressure. The minimum conductivity is Cahill's estimate of what vibrations alone would carry in the same solid fully disordered, at high temperature, and isn't the crystal's.", "An elastically stable crystal can still have unstable vibrations.", "The values leave out spin–orbit coupling.", "The remaining notes are on the crystal's structure and ground state.", "In a wide-gap oxide of Ti, V, Nb, Ta, Mo or W, the gap in r²SCAN is typically 0 to 15% below the measured edge of absorption, by our tests.", "With spin–orbit coupling a gap in r²SCAN is usually too narrow, so it needn't be nearer the real one than the gap without."], "values": {"bulk_modulus_GPa": 126, "shear_modulus_GPa": 52.3, "young_modulus_GPa": 138, "poisson_ratio": 0.32, "elastically_stable": true, "elastic_constants_GPa": {"C11": 152, "C12": 98.4, "C13": 110, "C22": 242, "C23": 77.4, "C33": 187, "C44": 54.4, "C55": 69.0, "C66": 59.6, "C15": 15.3, "C25": 10.3, "C35": 16.2, "C46": 12.6}, "density_g_per_cm3": 7.84, "hydrostatic_bulk_modulus_GPa": 123, "bulk_modulus_bounds_GPa": [123, 128], "shear_modulus_bounds_GPa": [48.3, 56.3], "universal_anisotropy_index": 0.87, "bulk_over_shear_modulus": 2.4, "young_moduli_along_x_y_z_GPa": [73.6, 178, 107], "linear_compressibilities_along_x_y_z_per_TPa": [3.69, 1.9, 2.54], "longitudinal_sound_speed_km_per_s": 4.99, "transverse_sound_speed_km_per_s": 2.58, "mean_sound_speed_km_per_s": 2.89, "debye_temperature_K": 355, "minimum_lattice_thermal_conductivity_W_per_m_K": 0.96}, "structure": {"cell": {"a": 4.212, "b": 11.591, "c": 5.823, "beta": 91.01}, "sites": [["Pb", "1a", 0, 0, 0], ["Pb", "1b", -0.0028, 0.5, -0.0048], ["Pb", "2c", 0.9923, 0.2619, 0.4875], ["Zr", "1a", 0.5539, 0, 0.4537], ["Zr", "2c", 0.552, 0.2543, 0.9497], ["Ti", "1b", 0.532, 0.5, 0.451], ["O", "1a", 0.0767, 0, 0.4091], ["O", "1b", 0.1089, 0.5, 0.4264], ["O", "2c", 0.0753, 0.2604, 0.916], ["O", "2c", 0.6038, 0.1205, 0.1707], ["O", "2c", 0.6057, 0.3793, 0.6688], ["O", "2c", 0.6053, 0.1352, 0.6739], ["O", "2c", 0.6121, 0.3836, 0.1927]], "relaxed_in": "r²SCAN", "starting_structure": "a calculated one from the Materials Project"}, "ground_state": {"method": "r²SCAN", "program": "dft", "energy_above_hull_meV_per_atom": 31, "magnetic_order": "none"}, "run_times": {"this_property": ["r²SCAN relaxation in a fixed cell for the elastic constants, 9 runs (20 atoms, 64 k-points): from 24 s (4 steps) to 57 s (8 steps) on 16 vCPUs (AMD EPYC), summing to 6.6 min."]}}